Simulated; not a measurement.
{"guest": "O", "face": "Pt(111)", "about": "O on the face and between the atoms under it. That bears on whether it gathers at the face of a growing film of Pt, or is buried in it.", "coverage": "5 O atoms in the cell, or 10.6 on each nm². One goes under the face while the others stay on their sites.", "method": "Plane-wave PAW DFT in VASP 6.6.1, with its usual datasets at 450 eV. rev-vdW-DF2 made the structures, from the proposals of the learned potential PET-MAD. RPBE, BEEF-vdW and r²SCAN+rVV10 are single points on those, with all lengths scaled to each one's own lattice. The face is an ideal one, in a small cell with no other defect, and energies are electronic unless they say otherwise. The slab is Pt42, 11.4 Å thick with its lowest 14 atoms held, in a cell of 0.47 nm² by 24.9 Å. Its k-mesh is 3×3 for structures and 5×5 for energies, which are extrapolated from a Gaussian smearing of 0.2 eV, and have a dipole correction. The slab's runs have no spin, and each state was tested for a magnet from one start in rev-vdW-DF2. Against rev-vdW-DF2's, lengths are +1.0% in RPBE, +1.1% in BEEF-vdW, -0.4% in r²SCAN+rVV10. A depth is measured from the surface that a ball of radius 4 Å traces as it rolls over the film's nuclei. An atom is on the face where that is negative, shallow down to 2.15 Å, and deep from there to 4.3 Å.", "search": "PET-MAD relaxed 64 layers on the lone atom's sites, and DFT 3 of them. The layer is the lowest whose atoms all stay apart and on the face. It was then lowered by 2 moves of a single atom each to a better site on the face. The atom that goes under is PET-MAD's most weakly bound, among those whose removal moves no other by over 0.9 Å, if there are any. PET-MAD relaxed 480 starts of that atom, on the face and under it, and found 72 minima that leave the other atoms on their sites. DFT relaxed the lowest few of each zone, and also started in up to three shallow holes where PET-MAD has no minimum. A zone's state is the lowest that ended there. Any structure in which whole planes of the film had slid was set aside, even if lower, since these values are for the unfaulted film. PET-MAD then tried 96 bands between near minima, and 48 pushes of the atom. A top is the highest saddle that DFT converged on the lowest route that was found between two states, and was followed down on both sides. A route may begin at any site on the face whose depth is less than −0.8 Å, since moves along the face are taken to be easier. A lower state or route may exist, and a hop this near the face needn't have the bulk's barrier. Last, as a test, each buried state with a film atom over 0.6 Å off its clean site was shaken at random, by about 0.08 Å an atom, and relaxed again. One such shake can miss an unstable state.", "known_errors": ["Our check against measurements, mostly quoted ones, had only lone atoms in pure metals, with no halogen and only two on a lattice site. It added the interstitials' zero-point energies. For the deepest H's energy against the enthalpy of solution in the bulk, in 14 cases (H), rev-vdW-DF2 was off by a mean 0.11 eV (24% of their mean size), and by 21% in the changes between them, which met our mark. The first figure is 42% in RPBE, 52% in BEEF-vdW and 23% in r²SCAN+rVV10. For the face's state against the deepest, beside the enthalpy of segregation, in 15 cases (C, S, Si and H), rev-vdW-DF2 was off by a mean 0.29 eV (23% of their mean size), and by 56% in the changes between them, which missed our mark. The first figure is 25% in RPBE, 25% in BEEF-vdW and 30% in r²SCAN+rVV10. Those on a lattice site were off by 0.70 eV (50%) and 0.75 eV (79%), against measurements that we had marked beforehand as weak.", "For the barriers against measured ones, most of which are of diffusion in the bulk and were set beside the inner hop's, in 15 cases (C, H, N and O), rev-vdW-DF2 was off by a mean 0.24 eV (18% of their mean size), and by 34% in the changes between them, which missed our mark. The first figure is 17% in RPBE, 19% in BEEF-vdW and 19% in r²SCAN+rVV10.", "In random samples, the differences between a case's states and tops moved by a mean 0.01 eV (1% of their mean size) and at most 0.10 eV, in 174 cases, with two more k-points each way in rev-vdW-DF2. Lone atoms' formation energies then moved by a mean 0.01 eV (1% of their mean size) and at most 0.14 eV, in 171 cases. The Bader charges' grid wasn't tested.", "Our DFT code, a second code with its own datasets, differed on the energies between states and tops by a mean 0.02 eV (1% of their mean size) and at most 0.14 eV, in 122 cases, and in r²SCAN+rVV10 by a mean 0.02 eV (1% of their mean size) and at most 0.15 eV, in 122 cases. It didn't repeat the formation energies.", "On lattice sites, a larger slab moved those differences in rev-vdW-DF2 by a mean 0.11 eV (13% of their mean size) and at most 0.53 eV, in 18 cases, and the formation energies by a mean 0.09 eV (5% of their mean size) and at most 0.59 eV, in 20 cases.", "Between the atoms, a larger slab moved those differences in rev-vdW-DF2 by a mean 0.08 eV (4% of their mean size) and at most 0.37 eV, in 9 cases, and the formation energies by a mean 0.05 eV (4% of their mean size) and at most 0.20 eV, in 9 cases.", "With three times the starts, on the same potential, 1 of 119 states and 1 of 15 tops were new or over 0.05 eV lower."], "states": {"on the face": {"mean_formation_energy_eV": {"from": "H2O less H2, in the gas", "rev-vdW-DF2": 1.51, "RPBE": 1.82, "BEEF-vdW": 1.63, "r²SCAN+rVV10": 1.51, "range": "0.31 eV, 19% of their mean size", "signs": "agree"}, "in_rev-vdW-DF2": {"depth_Å": -0.91, "height_over_the_clean_face's_outermost_atoms_Å": 1.33, "nearest_neighbours_Å": {"Pt": [1.93, 2.04, 2.12]}, "nearest_other_guest_Å": 2.56, "bader_charge_e": -0.69, "largest_move_of_a_film_atom_Å": 1.64, "strain_energy_of_the_film_without_its_guests_on_the_structures_mesh_eV": 4.54, "wavenumbers_cm-1": "349 411 619", "it_and_its_neighbours_Å": "O 0.00 0.00 1.33; Pt 0.23 -1.89 1.61; Pt 1.15 0.86 -0.11; Pt -1.58 0.18 -0.06; O -1.66 -2.02 1.82; O 2.26 -1.84 1.51; O 0.49 2.48 0.93; O 0.43 -3.89 1.83"}}, "shallow": {"energy_over_that_on_the_face_eV": {"rev-vdW-DF2": 0.86, "RPBE": 0.9, "BEEF-vdW": 0.77, "r²SCAN+rVV10": 0.81, "range": "0.13 eV, 16% of their mean size", "signs": "agree"}, "in_rev-vdW-DF2": {"depth_Å": 0.85, "height_over_the_clean_face's_outermost_atoms_Å": -0.46, "nearest_neighbours_Å": {"Pt": [1.99, 1.99, 2.02, 2.39]}, "nearest_other_guest_Å": 2.57, "bader_charge_e": -0.7, "largest_move_of_a_film_atom_Å": 1.66, "strain_energy_of_the_film_without_its_guests_on_the_structures_mesh_eV": 5.11, "wavenumbers_cm-1": "387 485 555", "it_and_its_neighbours_Å": "O 0.00 0.00 -0.46; Pt -0.37 1.73 0.45; Pt -0.06 0.33 -2.42; Pt 1.94 0.07 0.09; Pt -0.96 -0.62 1.64; O -2.89 -0.42 1.58; O 1.04 -0.93 1.71; O -0.76 3.42 1.35; O -0.95 -2.71 1.77"}}, "deep": {"energy_over_that_on_the_face_eV": {"rev-vdW-DF2": 1.56, "RPBE": 1.71, "BEEF-vdW": 1.57, "r²SCAN+rVV10": 1.58, "range": "0.15 eV, 9% of their mean size", "signs": "agree"}, "in_rev-vdW-DF2": {"depth_Å": 2.65, "height_over_the_clean_face's_outermost_atoms_Å": -2.44, "nearest_neighbours_Å": {"Pt": [2.05, 2.1, 2.14, 2.22]}, "nearest_other_guest_Å": 4.41, "bader_charge_e": -0.72, "largest_move_of_a_film_atom_Å": 1.39, "strain_energy_of_the_film_without_its_guests_on_the_structures_mesh_eV": 4.55, "wavenumbers_cm-1": "327 358 427", "it_and_its_neighbours_Å": "O 0.00 0.00 -2.44; Pt 1.81 -0.90 -2.14; Pt -0.32 1.46 -0.97; Pt -0.99 -1.87 -2.11; Pt 0.22 -0.45 -4.60; O 0.93 -3.60 1.45; O 1.14 2.28 1.71; O 2.94 0.09 1.17; O -0.90 0.50 1.85"}}}, "barriers": {"rates": "By transition-state theory for one atom, at kT/h over the highest in free energy of the top and the two states, with no tunnelling or count of equivalent paths. Only that atom vibrates, harmonically and as in rev-vdW-DF2, with modes under 50 cm⁻¹ raised to that. At a top it has the two modes across its own motion.", "°C": [200, 300, 400], "from the face to the shallow state": {"route": "PET-MAD's route has 5 saddles, of which DFT tried the highest 4.", "inward": {"barrier_eV": {"rev-vdW-DF2": 1.79, "RPBE": 1.79, "BEEF-vdW": 1.64, "r²SCAN+rVV10": 1.88, "range": "0.24 eV, 14% of their mean size"}, "rev-vdW-DF2_zero_point_change_to_the_top_eV": -0.03, "rev-vdW-DF2_prefactor_at_300_°C_per_s": "8.7e+12", "log10_rate_constant_per_s": {"rev-vdW-DF2": [-5.8, -2.5, -0.2], "RPBE": [-5.8, -2.5, -0.2], "BEEF-vdW": [-4.2, -1.2, 1.0], "r²SCAN+rVV10": [-6.7, -3.3, -0.8], "range": [2.5, 2.1, 1.8]}}, "outward": {"barrier_eV": {"rev-vdW-DF2": 0.93, "RPBE": 0.89, "BEEF-vdW": 0.87, "r²SCAN+rVV10": 1.06, "range": "0.19 eV, 20% of their mean size"}, "rev-vdW-DF2_zero_point_change_to_the_top_eV": -0.04, "rev-vdW-DF2_prefactor_at_300_°C_per_s": "9.7e+12", "log10_rate_constant_per_s": {"rev-vdW-DF2": [3.4, 5.1, 6.3], "RPBE": [3.9, 5.5, 6.7], "BEEF-vdW": [4.0, 5.6, 6.8], "r²SCAN+rVV10": [2.0, 4.0, 5.4], "range": [2.0, 1.6, 1.4]}}, "top_in_rev-vdW-DF2": {"depth_Å": 0.54, "height_over_the_clean_face's_outermost_atoms_Å": -0.12, "nearest_neighbours_Å": {"Pt": [1.98, 2.0, 2.11]}, "nearest_other_guest_Å": 2.57, "bader_charge_e": -0.7, "largest_move_of_a_film_atom_Å": 1.62, "strain_energy_of_the_film_without_its_guests_on_the_structures_mesh_eV": 5.17, "wavenumbers_cm-1": "340 490", "it_and_its_neighbours_Å": "O 0.00 0.00 -0.12; Pt 0.14 -1.97 0.02; Pt 0.59 0.83 1.61; Pt -2.10 0.21 -0.09; O 0.38 -3.34 1.46; O 0.60 2.88 1.80; O 2.50 0.52 1.41; O -1.44 1.02 1.76"}, "minima_on_its_two_sides_in_rev-vdW-DF2": {"outer": {"is": "on the face", "depth_Å": -1.26, "eV_against_the_top_on_the_structures_mesh": -1.2}, "inner": {"is": "shallow", "depth_Å": 0.82, "eV_against_the_top_on_the_structures_mesh": -0.63}}}, "from the shallow state to the deep state": {"route": "PET-MAD's route has 5 saddles, of which DFT tried the highest 4. DFT tried the tops of 2 routes.", "inward": {"barrier_eV": {"rev-vdW-DF2": 0.88, "RPBE": 0.99, "BEEF-vdW": 0.96, "r²SCAN+rVV10": 1.0, "range": "0.12 eV, 13% of their mean size"}, "rev-vdW-DF2_zero_point_change_to_the_top_eV": -0.04, "rev-vdW-DF2_prefactor_at_300_°C_per_s": "9.7e+12", "log10_rate_constant_per_s": {"rev-vdW-DF2": [4.0, 5.6, 6.7], "RPBE": [2.8, 4.6, 5.9], "BEEF-vdW": [3.1, 4.8, 6.1], "r²SCAN+rVV10": [2.7, 4.5, 5.8], "range": [1.3, 1.1, 0.9]}}, "outward": {"no_single_barrier_or_rate": "In rev-vdW-DF2 on the structures' mesh, the route passes a minimum 0.65 eV under this state, at a depth of 1.7 Å, from which it has to climb 0.62 eV. That minimum would hold the atom, and the top's height wouldn't give the time that this way takes.", "top_over_this_state_eV": {"rev-vdW-DF2": 0.18, "RPBE": 0.18, "BEEF-vdW": 0.16, "r²SCAN+rVV10": 0.23, "range": "0.07 eV, 37% of their mean size"}}, "top_in_rev-vdW-DF2": {"depth_Å": 2.73, "height_over_the_clean_face's_outermost_atoms_Å": -2.35, "nearest_neighbours_Å": {"Pt": [2.0, 2.06, 2.43]}, "nearest_other_guest_Å": 4.38, "bader_charge_e": -0.71, "largest_move_of_a_film_atom_Å": 1.58, "strain_energy_of_the_film_without_its_guests_on_the_structures_mesh_eV": 4.45, "wavenumbers_cm-1": "345 478", "it_and_its_neighbours_Å": "O 0.00 0.00 -2.35; Pt -0.62 1.17 -0.85; Pt 1.51 -1.39 -2.17; Pt -0.02 -0.99 -4.57; O -3.09 2.42 1.48; O 0.84 1.93 1.69; O 2.64 -0.30 1.15; O -1.20 0.11 1.85"}, "minima_on_its_two_sides_in_rev-vdW-DF2": {"outer": {"is": "with one of the film's atoms moved by over 1.5 Å", "depth_Å": 2.68, "eV_against_the_top_on_the_structures_mesh": -0.21}, "inner": {"is": "deep", "depth_Å": 2.65, "eV_against_the_top_on_the_structures_mesh": -0.17}}}}, "doubts": ["Some of these results are doubtful; see the notes after them."], "notes_on_the_results": {"doubts": ["The layer has rebuilt the face, with one of the film's atoms 1.6 Å off its clean site. The film's sites are counted from that form, and other such forms may be lower.", "The deep state has a whole plane of the film shifted sideways by 0.3 Å, so its energy may depend on the slab's size.", "The deep state isn't the lowest that was found. A structure with one of the film's atoms moved by over 1.5 Å lies 0.04 eV lower, in rev-vdW-DF2 on the structures' mesh, and such structures weren't sought for themselves."]}, "run_times": ["rev-vdW-DF2 single points on a crystal at several volumes in VASP (1 atoms): 353 s on 16 vCPUs (Intel Xeon).", "RPBE single points on a crystal at several volumes in VASP (1 atoms): 21 s on 16 vCPUs (AMD EPYC).", "BEEF-vdW single points on a crystal at several volumes in VASP (1 atoms): 467 s on 16 vCPUs (AMD EPYC).", "r²SCAN+rVV10 single points on a crystal at several volumes in VASP (1 atoms): 132 s on 16 vCPUs (AMD EPYC).", "a search with the learned potential PET-MAD, 13 runs (42 to 47 atoms): 19 to 3,163 s each on 16 vCPUs (AMD EPYC, Intel Xeon).", "rev-vdW-DF2 relaxation of a slab in VASP, with the learned potential PET-MAD choosing the steps, 29 runs (42 to 47 atoms): 274 to 1,609 s each on 16 vCPUs (AMD EPYC, Intel Xeon).", "rev-vdW-DF2 single point on a slab in VASP, with Bader's charges by critic2, 9 runs (42 to 47 atoms): 383 to 1,001 s each on 16 vCPUs (AMD EPYC, Intel Xeon).", "RPBE, BEEF-vdW and r²SCAN+rVV10 single points on a slab in VASP, 6 runs (42 to 47 atoms): 2,372 to 3,417 s each on 16 vCPUs (AMD EPYC, Intel Xeon).", "rev-vdW-DF2 test for spin in VASP (42 atoms): 726 s on 16 vCPUs (Intel Xeon).", "rev-vdW-DF2 test for spin, force constants of a guest, and single point without it in VASP, 5 runs (47 atoms): 1,328 to 2,533 s each on 16 vCPUs (AMD EPYC, Intel Xeon).", "rev-vdW-DF2 search for a saddle in VASP, with the learned potential PET-MAD choosing the steps, 9 runs (47 atoms): 988 to 1,369 s each on 16 vCPUs (AMD EPYC, Intel Xeon).", "rev-vdW-DF2 relaxations from a saddle's two sides in VASP, with the learned potential PET-MAD choosing the steps, 2 runs (47 atoms): 1,002 to 2,534 s each on 16 vCPUs (AMD EPYC, Intel Xeon).", "rev-vdW-DF2 relaxation of a molecule, and its single points in four functionals, in VASP, 2 runs (2 to 3 atoms): 132 to 209 s each on 16 vCPUs (AMD EPYC)."]}